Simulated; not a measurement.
{"formula": "Pb3Ga3SbSi2O14", "space_group": "P321", "property": "electronic permittivity and Born charges", "method": {"name": "HSE06 perturbation theory, with the ions held, on the structure from r²SCAN", "program": "dft", "known_error": "In our tests of HSE06 on 19 crystals without moments, the electronic permittivity was typically 2% from the measured one, and at worst 35% too low."}, "notes": ["The indices and the reflectance, at normal incidence, hold well below the gap and above the vibrations, and the polarisability is by Clausius and Mossotti's relation. A single permittivity is a mean over directions, and the single index and the reflectance follow from the mean electronic permittivity. The principal indices are listed lowest first, and the birefringence is their spread.", "Tensors have x along a and y in the plane of a and b, and a Born tensor is that of the atom at its site's listed position, with a row for each direction of the field. An element's sites are numbered in the structure's order.", "The structure's stability wasn't tested in HSE06.", "The values leave out spin–orbit coupling.", "The remaining notes are on the crystal's structure and ground state.", "The gap in r²SCAN is typically 20 to 30% too narrow, by our tests.", "With spin–orbit coupling a gap in r²SCAN is usually too narrow, so it needn't be nearer the real one than the gap without."], "structure": {"cell": {"a": 8.362, "c": 5.095}, "sites": [["Pb", "3e", 0.4248, 0, 0], ["Ga", "3f", 0.7469, 0, 0.5], ["Sb", "1a", 0, 0, 0], ["Si", "2d", "1/3", "2/3", 0.4724], ["O", "2d", "1/3", "2/3", 0.7867], ["O", "6g", 0.0938, 0.2198, 0.7706], ["O", "6g", 0.173, 0.7013, 0.3426]], "relaxed_in": "r²SCAN", "starting_structure": "a calculated one from the Materials Cloud three-dimensional crystals database, as copied in the data set Massive Atomic Diversity"}, "values": {"electronic_permittivity": 3.76, "refractive_index": 1.94, "principal_refractive_indices": [1.929, 1.943, 1.943], "birefringence": 0.014, "reflectance_below_the_gap": 0.102, "electronic_polarisability_Å3_per_formula_unit": 35.3, "electronic_permittivity_tensor": [[3.78, 0, 0], [0, 3.78, 0], [0, 0, 3.72]], "born_charges_e": [{"site": "Pb", "mean": 3.33, "tensor": [[3.56, 0, 0], [0, 3.62, 0.02], [0, -0.04, 2.82]]}, {"site": "Ga", "mean": 3.13, "tensor": [[3.13, 0, 0], [0, 2.87, 0.03], [0, -0.07, 3.38]]}, {"site": "Sb", "mean": 4.49, "tensor": [[4.53, 0, 0], [0, 4.53, 0], [0, 0, 4.42]]}, {"site": "Si", "mean": 3.14, "tensor": [[2.89, -0.17, 0], [0.17, 2.89, 0], [0, 0, 3.63]]}, {"site": "O1", "mean": -2.2, "tensor": [[-2.04, 0.14, 0], [-0.14, -2.04, 0], [0, 0, -2.51]]}, {"site": "O2", "mean": -2.14, "tensor": [[-1.98, 0.26, 0.59], [0.18, -2.24, 0.25], [0.61, 0.17, -2.21]]}, {"site": "O3", "mean": -2.15, "tensor": [[-2.62, 0.2, -0.11], [0.05, -1.84, -0.21], [-0.11, -0.2, -2.0]]}]}, "ground_state": {"method": "r²SCAN", "program": "dft", "energy_above_hull_meV_per_atom": 0, "magnetic_order": "none"}, "run_times": {"this_property": ["HSE06 single point (23 atoms, 9 k-points): 19 s on 16 vCPUs (AMD EPYC).", "HSE06 DFPT permittivity and Born charges with their ground state (23 atoms, 9 k-points, further k-points of its own for the field's response): 52 s on 16 vCPUs (AMD EPYC).", "Together these used 19 vCPU-minutes."]}}